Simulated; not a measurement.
{"formula": "ScPtZn", "space_group": "Cmcm", "property": "surface energy and work function", "of": {"face": "(1 3 0)", "termination": "Pt, with Sc at 0.18 Å beneath it as cut"}, "method": {"name": "r²SCAN on a slab", "program": "dft", "known_error": "In our r²SCAN tests, work functions were 0.2 eV too low on average and up to 0.7 (37 faces of 16 crystals), and five elements' mean surface energies within 21% of measurement; compounds' are untested."}, "notes": ["The surface stress is rough: in our test on one face of a metal, it went from 0.8 to 1.9 N/m with the mesh and the thickness.", "The cut breaks 19.4 Sc–Zn (2.99 to 3.16 Å), 9.7 Pt–Zn (2.65 Å), 9.7 Sc–Pt (2.76 to 2.86 Å) and 4.9 Sc–Sc (3.45 Å) bonds per nm², for the two new faces together.", "The slab is bare and stoichiometric. A learned potential (PET-OMat) chose its cut and starting positions, from which r²SCAN relaxed it. A reconstruction may have been missed, and no other thickness was tried.", "The values leave out spin–orbit coupling."], "caution": "The crystal's structure or ground state is in some doubt; see the notes after the results.", "values": {"surface_energy_J_per_m2": 1.33, "work_function_eV": 3.81, "tensile_surface_stress_averaged_over_directions_N_per_m": 1.5, "outer_atoms_move_out_from_slab_middle_A": {"Pt": -0.22}}, "structure": {"cell": {"a": 4.232, "b": 9.251, "c": 5.241}, "sites": [["Sc", "4c", 0, 0.29, 0.25], ["Pt", "4c", 0, 0.599, 0.25], ["Zn", "4a", 0, 0, 0]], "relaxed_in": "r²SCAN", "starting_structure": "a calculated one from the Materials Project", "slab": {"atoms": 30, "thickness_A": 12.5, "surface_cell": {"a": 5.24, "b": 7.85, "gamma": 90.0}}}, "ground_state": {"method": "r²SCAN", "program": "dft", "energy_above_hull_meV_per_atom": 0, "magnetic_order": "none"}, "notes_on_the_results": {"notes": ["The remaining notes are on the crystal's structure and ground state.", "Learned potentials relaxed some other structures of this formula and put them higher, and DFT didn't calculate them, so one may still be lower."]}, "run_times": {"this_property": ["The learned potential PET-OMat, first guess at the structure, which DFT may not use (6 atoms): 9 s on 4 vCPUs (AMD EPYC).", "The learned potential PET-OMat, screening and relaxations of candidate slabs, 3 runs (at most 112 atoms): from 43 s (1 face) to 3.5 min (13 faces) on 16 vCPUs (AMD EPYC), summing to 5.1 min.", "r²SCAN relaxation in a fixed cell, 5 runs (cell with vacuum): from 19 s (18 atoms, 63 k-points, 4 steps) to 63 s (36 atoms, 36 k-points, 5 steps) on 16 vCPUs (AMD EPYC), summing to 3.4 min.", "r²SCAN single point, 10 runs: from 11 s (6 atoms, 2,079 k-points) to 43 s (18 atoms, 169 k-points, cell with vacuum) on 16 vCPUs (AMD EPYC), summing to 4.3 min.", "Together these used 3.4 vCPU-hours.", "These runs were for 5 cuts of its faces together."]}}